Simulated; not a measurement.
{"formula": "La6YMg5", "space_group": "Cmmm", "property": "orbital make-up of the electronic states", "method": {"name": "r²SCAN, with Löwdin's projections of the states", "program": "our DFT code", "known_error": "In our tests on 61 crystals, our DFT code and VASP agreed within 0.05 eV on a centre and 1 point on a share nine times in ten, but another choice of orbitals often changes a share by 10 to 60% of itself, and typically moves a centre by 0.1 eV, or by 0.3 for an early metal's d and 0.7 for a metal's p."}, "notes": ["Our DFT code projects the states on free atoms' orbitals, made orthogonal by Löwdin's method, and our own script averages over energy, so counts and shares are approximate.", "A shell's centre is the mean energy of the middle 80% of its filled states, over all its element's atoms, and its marks are the means around their 10% and 90% points. Its count includes its share of the bonds, so a formally empty shell has one too.", "Energies are from the Fermi level, and states are counted down to −12 eV, or −17 for La 5d and Y 4d. A shell may have gaps between its marks, so its centre is a mean and needn't be a level. Weight in a distant band can pull a mark far out, and the centre too.", "Densities of states are of both spins, and are converged to about 5%, except beside narrow peaks and in dips. Those at the Fermi level are averaged over about 0.1 eV, so beside a steep edge they take in its tail.", "The rest of the states lies in shells that aren't named, such as most elements' outer s, or in no orbital, as between the atoms. Most metals' empty p shells aren't projected on, so their neighbours' counts and shares take in part of that weight.", "The d shells of La and Y are wide enough to take in part of the neighbours' states, so their weight in the filled states and at the Fermi level can be too high.", "The f shell of La is empty in the free atom, so its count is mixed in from other states, and its weight in the filled states and at the Fermi level depends much on the projection."], "structure": {"cell": {"a": 5.662, "b": 17.125, "c": 7.971}, "sites": [["La", "4k", 0, 0, 0.2656], ["La", "8n", 0, 0.3291, 0.2541], ["Y", "2b", 0.5, 0, 0], ["Mg", "2c", 0.5, 0, 0.5], ["Mg", "4i", 0, 0.1583, 0], ["Mg", "4j", 0, 0.1667, 0.5]], "relaxed_in": "r²SCAN", "starting_structure": "a calculated one from the Alexandria database"}, "values": {"filled_shells": {"La 5d": {"electrons_per_atom": 2.7, "centre_eV": -1.07, "lower_mark_eV": -2.7, "upper_mark_eV": -0.2}, "La 4f": {"electrons_per_atom": 0.1, "centre_eV": -0.62, "lower_mark_eV": -1.7, "upper_mark_eV": -0.1}, "Y 4d": {"electrons_per_atom": 1.9, "centre_eV": -1.02, "lower_mark_eV": -2.5, "upper_mark_eV": -0.3}}, "states_at_the_fermi_level_per_eV_per_atom": 1.04, "mean_states_per_eV_per_atom_in_ranges_from_the_fermi_level": {"−1.5 to 0 eV": 1.0, "−0.3 to 0 eV": 1.0, "0 to 0.3 eV": 1.22, "0 to 1.5 eV": 1.21}, "shares_at_the_fermi_level_percent": {"La 5d": 70, "Y 4d": 8, "La 4f": 6, "the rest": 16}, "states_at_the_fermi_level_per_eV_per_atom_of_its_element": {"La 5d": 1.45, "La 4f": 0.12, "Y 4d": 1.02}}, "ground_state": {"method": "r²SCAN", "program": "our DFT code", "energy_above_hull_meV_per_atom": 35, "magnetic_order": "none"}, "notes_on_the_results": {"notes": ["Within 1.5 eV of the Fermi level the density of states, per eV and atom and averaged over about 0.1 eV, is highest (2.07) at the upper end of that range. Within 1.5 eV of the Fermi level it is lowest (0.37) at the lower end of that range."]}, "run_times": {"this_property": ["Our DFT code, r²SCAN single point with density of states (12 atoms, 245 k-points, 1,296-point k-mesh for the density of states): 53 s on 16 vCPUs (AMD EPYC)."]}}